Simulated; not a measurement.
{"formula": "Ni2PdPt6", "space_group": "C2/m", "property": "plasma frequency and Fermi velocity", "method": {"name": "r²SCAN", "program": "The DFT code and BoltzTraP2 26.3.1", "known_error": "In our tests on 28 metals, its plasma frequencies missed the measured ones by 13% in the median and were mostly too high, most of all in the magnets Fe and FeSn, at 1.7 and 2.6 times the measured."}, "notes": ["BoltzTraP2 interpolated the bands from 14050 irreducible k-points. The sums over the Fermi surface are at 300 K, without spin–orbit coupling. The plasma frequency is Drude's, unscreened. All electrons are taken to have one mean free path λ, which isn't calculated. Correlations that make electrons heavier are left out.", "These are the figures of the magnetic order that is given, and can change much with that order.", "The remaining notes are on the crystal's structure and ground state.", "r²SCAN can give a metal moments that are too large, or that the real one lacks, and can choose the wrong order."], "structure": {"cell": {"a": 14.162, "b": 2.747, "c": 8.197, "beta": 125.06}, "sites": [["Ni", "4i", 0.3352, 0, 0.6669], ["Pd", "2a", 0, 0, 0], ["Pt", "4i", 0.0053, 0, 0.3348], ["Pt", "4i", 0.3234, 0, 0.3407], ["Pt", "4i", 0.3347, 0, 0.9983]], "relaxed_in": "r²SCAN", "starting_structure": "a calculated one from the Alexandria database"}, "values": {"plasma_frequency_eV": 6.03, "rms_fermi_velocity_1e5_m_per_s": 5.1, "resistivity_times_mean_free_path_1e-16_ohm_m2": 7.74, "lowest_plasma_frequency_eV": 3.73, "highest_plasma_frequency_eV": 7.34, "resistivity_times_mean_free_path_along_best_axis_1e-16_ohm_m2": 5.36, "resistivity_times_mean_free_path_along_worst_axis_1e-16_ohm_m2": 16.8}, "ground_state": {"method": "r²SCAN", "program": "dft", "energy_above_hull_meV_per_atom": 5, "magnetic_order": "antiferromagnetic"}, "notes_on_the_results": {"notes": ["The plasma frequency is 7.34 eV along b, 6.43 at 23° from the normal to the ab plane and 3.73 at 3° from [10−1], with a root mean square of 6.03. On their own k-mesh, these sums have 0.78 states per eV and atom at the Fermi level.", "The resistivity times λ is 5.36 × 10⁻¹⁶ Ω m² along b, 7.07 at 22° from the normal to the ab plane and 16.8 at 2° from [10−1], with a harmonic mean of 7.74."]}, "run_times": {"this_property": ["r²SCAN single point with band energies, 97 runs (18 atoms, 324 k-points, spin-polarised): from 58 s (bands at 91 k-points) to 3.0 min (bands at 243 k-points) on 16 vCPUs (AMD EPYC), summing to 2.4 h.", "BoltzTraP2, band interpolation and Boltzmann transport, 4 runs (18 atoms): from 9 s (44 bands, 91 irreducible k-points) to 45 s (46 bands, 1,594 irreducible k-points) on 4 vCPUs (AMD EPYC), summing to 85 s.", "BoltzTraP2, band interpolation and Boltzmann transport, 2 runs (18 atoms): 87 s (44 bands, 4,865 irreducible k-points) and 10 min (46 bands, 14,050 irreducible k-points) on 32 vCPUs (AMD EPYC).", "Together these used 45 vCPU-hours."]}}